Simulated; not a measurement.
{"material": "amorphous SiO₂/largely crystalline HfO₂ with an oxide layer of 75% B and 25% Ag", "family": "dipole layers between amorphous silica and largely crystalline hafnia", "design": {"dopant": "Ag", "codopant": "B", "share": 75}, "added_cations_1e14_per_cm2": {"Ag": 1.81, "B": 5.44}, "method": "Learned potentials made this structure. NEP89 quenched the two films, and PET-MAD relaxed them, and then, with every mass set to 25 u, melted the middle of the stack at 5000 K, held it at 3200 K for 4.5 ps, cooled it to 1400 K in 9 ps and then to 100 K, and relaxed it. r²SCAN at 500 eV (PAW, Γ point, dipole correction) then relaxed it for up to 12 steps, towards 0.12 eV/Å. Atoms tagged 0 stayed where the potentials put them, and those tagged 2 moved as one body. The undoped stacks' and crystalline oxides' values were calculated beforehand in the DFT code, with the same PAW files. A threshold shift is the vacuum step of a blank, which is the same stack with a layer of HfO₂, less this stack's.", "check_against_measurements": "This method missed its check: for six elements, differences between mean shifts were 0.32 V off, where 0.25 was allowed and predicting no change gives 0.44. That supports a large change's direction, and not its size. The other quantities are unchecked. No measured shift was compared for Ag. No measured shift was compared for B.", "limits": "There is no silicon channel, gate metal or fixed charge, and the layer was put at the interface by hand. The potentials have no explicit long-range electrostatics. PET-MAD's energies favour large dipoles more than r²SCAN's do, so it probably exaggerates differences between layers. The slab's free faces can set its gap. The melt's height is fixed by an assumed volume for each oxide, which the added thickness mostly repeats.", "note": "This is one small glass. Its step scatters from glass to glass by 0.6 to 1.2 V, depending on the layer, so only the mean of many is a prediction. A state's shares are as the DFT code divides it among the atoms, and another division would give other shares.", "zero_of_the_shifts": "The blank only adds HfO₂ to HfO₂, which should shift nothing, yet its vacuum step lies 0.26 ± 0.05 V from that of the stack with no layer, for an unknown cause. So the zero of these shifts is unsure by about that much, and those from the blank were mostly more negative than the measured ones.", "threshold_shift_of_all_cells_V": {"mean": -0.613, "standard_error": 0.095, "cells": 127, "mean_from_the_stack_with_no_layer": -0.352}, "r2SCAN": {"vacuum_step_hafnia_less_silica_eV": -1.124, "slab_gap_eV": 3.337, "highest_filled_state_shares": {"O": 0.55, "Si": 0.01, "Hf": 0.01, "B": 0.03, "Ag": 0.41}, "lowest_empty_state_shares": {"O": 0.5, "Si": 0.01, "Hf": 0.19, "B": 0.03, "Ag": 0.27}, "threshold_shift_V": -0.245, "largest_force_left_eV_per_angstrom": 0.106, "dopants": {"Ag": {"effective_coordination_number": 3.58, "oxygen_bond_angstrom": 2.355, "share_of_its_oxygens_on_Si": 0.38, "share_of_its_oxygens_on_Hf": 0.75}, "B": {"effective_coordination_number": 2.89, "oxygen_bond_angstrom": 1.369, "share_of_its_oxygens_on_Si": 0.29, "share_of_its_oxygens_on_Hf": 0.65}}, "Si_O_Si_bridges": 42, "oxygens_on_one_Si": 12, "O_O_bonds": 0}, "structure_from_the_learned_potentials": {"cell_angstrom": [10.5, 10.5, 29.0], "elements": "O O Si O O O O Si Si O O Si O O O Si O O Si Si Si O O Si O O O Si O O Si Si O O O O O Si Si O O O Si Si O O Si O O Si O O O O O O O O O Si O Si Si O O O O Si Si O O Si Hf O O O Hf Hf O O O Hf O Hf O Hf Hf O O Hf Hf O O O O Hf O O O O Hf Hf O Hf Hf O O O O O O O O O Hf Hf Hf Hf O O O O O Hf O O Hf O O O O Hf O O O Hf Hf O O O Hf O O O B Ag B O O B O B Ag O B O O O O B O O", "tags": "100010111010110001101101111100110011101101010001000101011110010100001000112212121111212222222122211212122112112211121222122111111112122211221221111111111111111111", "positions_angstrom": [[9.4, 1.046, 11.443], [0.514, 7.755, 8.272], [7.578, 5.099, 6.311], [5.448, 2.96, 7.665], [10.372, 9.28, 10.545], [6.96, 9.418, 6.094], [9.686, 9.526, 13.927], [9.082, 1.616, 12.89], [2.735, 0.42, 9.85], [1.35, 4.02, 5.726], [5.253, 8.796, 16.096], [0.034, 3.964, 6.711], [1.247, 1.068, 10.12], [4.708, 8.426, 12.009], [3.249, 5.728, 5.957], [6.077, 6.374, 8.564], [7.47, 6.648, 5.737], [9.906, 6.618, 10.074], [10.269, 0.382, 10.269], [3.808, 7.034, 6.721], [5.511, 2.999, 11.218], [4.37, 3.003, 12.368], [5.039, 7.69, 5.892], [6.416, 0.205, 13.962], [0.667, 4.797, 12.318], [6.96, 9.432, 10.806], [6.003, 1.514, 10.724], [3.65, 4.144, 13.272], [6.71, 7.757, 7.998], [0.316, 5.029, 7.902], [6.149, 0.093, 9.929], [3.992, 9.798, 12.612], [4.504, 6.445, 8.095], [2.979, 3.756, 7.798], [7.665, 1.086, 13.438], [3.279, 9.382, 14.011], [5.333, 6.737, 14.554], [4.164, 3.02, 8.622], [10.29, 7.777, 11.181], [6.599, 9.097, 13.83], [4.05, 3.232, 5.474], [1.785, 5.713, 9.907], [5.555, 2.891, 6.058], [6.191, 8.051, 14.976], [9.461, 0.794, 8.905], [3.743, 1.508, 9.03], [9.966, 0.881, 7.375], [4.902, 9.51, 9.707], [0.534, 10.145, 7.063], [2.902, 4.169, 6.206], [2.411, 9.718, 8.802], [5.981, 6.844, 10.167], [6.595, 4.036, 5.546], [3.159, 0.004, 11.387], [0.008, 2.388, 7.098], [5.097, 0.44, 13.061], [4.784, 4.472, 14.437], [3.177, 5.389, 12.295], [1.271, 7.342, 11.793], [0.559, 6.25, 8.913], [9.084, 4.483, 6.145], [5.654, 8.375, 10.688], [1.488, 8.949, 7.716], [4.786, 3.748, 9.951], [8.576, 0.774, 6.565], [6.12, 1.372, 5.883], [6.996, 5.216, 7.846], [7.029, 0.372, 6.82], [1.743, 5.779, 11.575], [2.605, 8.134, 6.83], [6.599, 0.377, 8.444], [6.583, 7.89, 6.373], [8.466, 5.885, 15.386], [2.653, 8.855, 19.794], [6.495, 5.536, 23.518], [1.576, 0.288, 21.712], [1.969, 5.916, 17.879], [2.687, 9.035, 21.994], [7.721, 1.749, 19.77], [9.353, 3.786, 21.514], [6.28, 0.605, 15.542], [0.439, 3.658, 13.939], [10.391, 1.93, 18.902], [10.114, 3.505, 17.558], [4.053, 2.038, 23.482], [3.133, 9.013, 15.982], [0.101, 0.284, 23.099], [4.106, 0.288, 21.518], [9.302, 2.037, 23.474], [2.69, 2.037, 22.003], [7.937, 5.535, 21.99], [9.3, 5.54, 23.47], [6.497, 9.031, 23.519], [5.835, 1.168, 18.391], [1.244, 2.036, 23.526], [5.352, 0.282, 23.103], [4.104, 3.785, 21.519], [1.187, 8.567, 15.779], [8.542, 6.31, 17.521], [6.823, 3.783, 21.711], [4.349, 7.542, 19.343], [5.35, 7.282, 23.096], [9.286, 7.695, 12.448], [5.351, 3.784, 23.104], [7.939, 2.034, 21.996], [8.027, 5.609, 19.88], [5.292, 5.79, 18.898], [1.574, 3.786, 21.713], [2.894, 5.685, 19.84], [0.77, 10.048, 18.919], [9.351, 7.284, 21.507], [6.823, 0.284, 21.709], [0.218, 5.105, 18.559], [3.29, 7.508, 17.569], [4.008, 3.993, 19.351], [0.098, 3.785, 23.102], [6.373, 10.079, 17.409], [2.687, 5.537, 21.996], [1.243, 5.538, 23.52], [9.355, 0.289, 21.511], [6.461, 5.156, 16.017], [4.101, 7.283, 21.512], [6.496, 2.032, 23.522], [1.828, 1.299, 18.197], [8.316, 10.464, 17.601], [8.135, 3.485, 17.526], [9.244, 0.314, 19.34], [1.09, 2.408, 16.752], [8.862, 3.282, 12.788], [2.981, 0.077, 17.088], [5.72, 8.795, 18.812], [0.098, 7.285, 23.094], [8.641, 8.846, 19.716], [1.57, 7.286, 21.702], [4.053, 9.033, 23.469], [7.937, 9.034, 21.988], [7.051, 5.035, 18.238], [7.594, 7.663, 15.61], [6.821, 7.285, 21.701], [1.245, 9.032, 23.519], [9.368, 7.017, 19.309], [9.302, 9.036, 23.464], [4.052, 5.538, 23.474], [6.756, 3.862, 11.832], [1.424, 8.848, 19.186], [6.693, 2.738, 15.823], [5.511, 5.457, 15.003], [2.384, 3.558, 14.072], [6.007, 3.356, 19.115], [7.759, 4.132, 12.732], [1.24, 6.226, 16.021], [6.551, 2.067, 19.103], [9.707, 10.369, 15.881], [9.865, 4.338, 15.552], [9.646, 8.27, 13.654], [10.049, 7.192, 14.657], [0.794, 7.661, 18.857], [10.379, 1.744, 13.849], [2.884, 2.271, 19.601], [0.697, 7.344, 15.494], [3.096, 4.326, 17.642], [7.779, 5.157, 13.634]]}, "structure_after_r2SCAN": {"cell_angstrom": [10.5, 10.5, 29.0], "elements": "O O Si O O O O Si Si O O Si O O O Si O O Si Si Si O O Si O O O Si O O Si Si O O O O O Si Si O O O Si Si O O Si O O Si O O O O O O O O O Si O Si Si O O O O Si Si O O Si Hf O O O Hf Hf O O O Hf O Hf O Hf Hf O O Hf Hf O O O O Hf O O O O Hf Hf O Hf Hf O O O O O O O O O Hf Hf Hf Hf O O O O O Hf O O Hf O O O O Hf O O O Hf Hf O O O Hf O O O B Ag B O O B O B Ag O B O O O O B O O", "tags": "100010111010110001101101111100110011101101010001000101011110010100001000112212121111212222222122211212122112112211121222122111111112122211221221111111111111111111", "positions_angstrom": [[9.44, 1.126, 11.389], [0.514, 7.755, 8.272], [7.578, 5.099, 6.311], [5.448, 2.96, 7.665], [10.405, 9.307, 10.515], [6.96, 9.418, 6.094], [9.511, 9.643, 13.712], [8.99, 1.631, 12.817], [2.7, 0.455, 9.794], [1.35, 4.02, 5.726], [5.01, 8.856, 15.751], [0.034, 3.964, 6.711], [1.234, 1.132, 10.048], [4.599, 8.371, 11.922], [3.249, 5.728, 5.957], [6.077, 6.374, 8.564], [7.47, 6.648, 5.737], [9.854, 6.627, 10.014], [10.284, 0.409, 10.248], [3.808, 7.034, 6.721], [5.461, 2.961, 11.174], [4.31, 2.939, 12.311], [5.039, 7.69, 5.892], [6.371, 0.135, 13.753], [0.578, 4.76, 12.384], [6.902, 9.416, 10.811], [5.924, 1.472, 10.691], [3.548, 4.064, 13.194], [6.71, 7.757, 7.998], [0.316, 5.029, 7.902], [6.105, 0.058, 9.902], [3.863, 9.736, 12.493], [4.504, 6.445, 8.095], [2.979, 3.756, 7.798], [7.521, 1.083, 13.156], [3.002, 9.306, 13.78], [5.261, 6.713, 14.291], [4.164, 3.02, 8.622], [10.22, 7.792, 11.111], [6.584, 9.027, 13.596], [4.05, 3.232, 5.474], [1.726, 5.698, 9.947], [5.555, 2.891, 6.058], [6.023, 8.064, 14.753], [9.461, 0.794, 8.905], [3.743, 1.508, 9.03], [9.966, 0.881, 7.375], [4.886, 9.456, 9.636], [0.534, 10.145, 7.063], [2.902, 4.169, 6.206], [2.411, 9.718, 8.802], [5.982, 6.818, 10.163], [6.595, 4.036, 5.546], [3.09, 0.0, 11.298], [0.008, 2.388, 7.098], [4.96, 0.34, 13.009], [4.679, 4.435, 14.346], [3.081, 5.34, 12.274], [1.137, 7.304, 11.827], [0.559, 6.25, 8.913], [9.084, 4.483, 6.145], [5.614, 8.345, 10.652], [1.488, 8.949, 7.716], [4.753, 3.761, 9.937], [8.576, 0.774, 6.565], [6.12, 1.372, 5.883], [6.996, 5.216, 7.846], [7.029, 0.372, 6.82], [1.628, 5.743, 11.612], [2.605, 8.134, 6.83], [6.599, 0.377, 8.444], [6.583, 7.89, 6.373], [8.313, 6.01, 15.175], [2.523, 8.816, 19.427], [6.334, 5.478, 23.15], [1.415, 0.23, 21.344], [1.824, 5.88, 17.52], [2.526, 8.977, 21.626], [7.594, 1.694, 19.425], [9.192, 3.728, 21.146], [6.313, 0.538, 15.323], [0.379, 3.606, 14.024], [10.252, 1.947, 18.56], [9.846, 3.562, 17.335], [3.892, 1.98, 23.115], [2.93, 9.033, 15.735], [-0.061, 0.226, 22.732], [3.945, 0.23, 21.15], [9.14, 1.979, 23.106], [2.529, 1.979, 21.635], [7.776, 5.477, 21.623], [9.139, 5.482, 23.102], [6.335, 8.973, 23.151], [5.79, 0.989, 18.025], [1.083, 1.978, 23.158], [5.19, 0.224, 22.735], [3.942, 3.727, 21.151], [0.975, 8.584, 15.635], [8.413, 6.217, 17.248], [6.661, 3.725, 21.344], [4.2, 7.467, 19.006], [5.189, 7.225, 22.729], [9.102, 7.766, 12.278], [5.19, 3.726, 22.736], [7.778, 1.977, 21.628], [7.882, 5.558, 19.547], [5.114, 5.685, 18.615], [1.412, 3.728, 21.345], [2.715, 5.634, 19.471], [0.678, 10.079, 18.561], [9.189, 7.226, 21.139], [6.662, 0.226, 21.341], [0.08, 5.151, 18.285], [3.157, 7.449, 17.229], [3.842, 3.934, 19.0], [-0.063, 3.727, 22.734], [6.393, 9.896, 17.083], [2.526, 5.479, 21.629], [1.081, 5.48, 23.152], [9.193, 0.231, 21.144], [6.332, 5.203, 15.836], [3.94, 7.225, 21.145], [6.334, 1.974, 23.155], [1.626, 1.399, 17.783], [8.301, 10.4, 17.274], [7.904, 3.382, 17.258], [9.157, 0.273, 19.006], [0.814, 2.59, 16.341], [8.772, 3.295, 12.78], [2.751, 0.181, 16.69], [5.625, 8.633, 18.458], [-0.063, 7.227, 22.726], [8.503, 8.812, 19.367], [1.408, 7.228, 21.334], [3.892, 8.975, 23.101], [7.776, 8.976, 21.621], [6.868, 4.952, 17.952], [7.329, 7.785, 15.63], [6.66, 7.227, 21.333], [1.084, 8.974, 23.151], [9.253, 6.972, 18.988], [9.141, 8.978, 23.096], [3.89, 5.48, 23.106], [6.71, 3.822, 11.73], [1.297, 8.856, 18.813], [6.211, 2.724, 15.542], [5.412, 5.464, 14.817], [2.33, 3.432, 14.009], [5.8, 3.217, 18.741], [7.68, 4.142, 12.64], [1.116, 6.229, 15.624], [6.426, 1.954, 18.724], [9.873, 10.564, 15.67], [9.629, 4.458, 15.406], [9.45, 8.392, 13.454], [9.822, 7.312, 14.474], [0.644, 7.686, 18.479], [10.23, 1.724, 13.857], [2.701, 2.229, 19.231], [0.516, 7.383, 15.246], [2.923, 4.268, 17.282], [7.631, 5.222, 13.46]]}, "run_times": ["melt and quench of 2 cells with the learned potential PET-MAD, 64 runs (162 atoms): 2,825 to 5,617 s each on 4 vCPUs (AMD EPYC, Intel Xeon).", "r²SCAN relaxation, 127 runs (162 atoms): 125 to 1,172 s each on 16 vCPUs (AMD EPYC, Intel Xeon).", "HSE06 single point, 4 runs (162 atoms): 470 to 717 s each on 16 vCPUs (AMD EPYC, Intel Xeon)."]}